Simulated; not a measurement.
{"formula": "La3PtTe2", "space_group": "I4/mmm", "property": "optical response and colour of a metal", "method": {"name": "r²SCAN+rVV10", "program": "dft", "known_error": "In our tests on 21 metals, its reflectance near 633 nm missed the measured one by 4 percentage points in the median, but by 19 to 28 in copper, TiN and AuAl₂, and in an earlier test by 38 in VN."}, "notes": ["The spectrum is that of independent particles, without local fields or spin–orbit coupling. The free electrons' damping isn't calculated, but taken as 0.1 eV. The transitions between bands are smeared by 0.1 eV, and their lifetimes, which would smooth peaks and dips, are left out.", "A reflectance is a flat surface's at normal incidence, and the colour is that of its mirror reflection in daylight. They and ε are means over polarisations. The film is free-standing and has that mean ε, and the sunlight is AM1.5G. The sphere is far smaller than the wavelength, and a value for a range is a mean over photon energy.", "These are the figures of the magnetic order that is given, and can change much with that order. The plasma energy and colour can be far off if the moments are false. r²SCAN+rVV10 misplaces the f levels of La, so the transitions from or to them are unreliable.", "The lowest plasmon is taken as the first energy at which ε₁ rises through zero with an ε₂ under 2, or under 5 if that zero is sharp. The strongest peak of energy loss can lie far higher. Over 8 eV ε₁ often grazes zero, so the plasmon can be many eV wide, and another zero could have counted. Its energy hasn't been tested against measurement."], "caution": "The crystal's structure or ground state is in some doubt; see the notes after the results.", "structure": {"cell": {"a": 4.54, "c": 18.695}, "sites": [["La", "2a", 0, 0, 0], ["La", "4e", 0, 0, 0.3533], ["Pt", "2b", 0, 0, 0.5], ["Te", "4e", 0, 0, 0.1741]], "relaxed_in": "r²SCAN+rVV10", "starting_structure": "a calculated one from the Alexandria database"}, "values": {"unscreened_plasma_energy_of_free_electrons_eV": 2.38, "least_unscreened_plasma_energy_over_polarisations_eV": 1.37, "polarisation_of_plasmon_and_onset": "across c", "lowest_plasmon_eV": 11.27, "interband_onset_eV": null, "reflectance_percent": {"450 nm": 29, "550 nm": 22, "633 nm": 23, "650 nm": 23}, "permittivity_at_633_nm": {"ε1": 5.2, "ε2": 3.8}, "interband_ε2": {"0.5 eV": 27, "0.75 eV": 16, "1 eV": 9.2, "1.25 eV": 4.5, "1.5 eV": 3.8, "2 eV": 3.5, "3 eV": 6.5, "5 eV": 9.9}, "colour_CIELAB": {"L*": 55, "a*": 4, "b*": -10, "C*": 10}, "sunlight_absorbed_by_an_opaque_piece_percent": 66, "daylight_through_a_10_nm_film_percent": 67, "width_of_hyperbolic_range_eV": 0.0, "absorption_of_a_small_sphere_in_water_um2_per_um3": {"400 to 700 nm": 7.6, "700 to 1350 nm": 14}, "mean_interband_ε2_from_800_to_2500_nm": 10}, "ground_state": {"method": "r²SCAN+rVV10", "program": "dft", "energy_above_hull_meV_per_atom": 71, "magnetic_order": "ferromagnetic", "kind_of_order_is_decided_in_this_method": false}, "notes_on_the_results": {"notes": ["The free electrons' plasma energy is 2.38 eV (2.8 across c and 1.4 along c). The plasmon is given for light polarised across c, where the crystal conducts best. That polarisation's ε₁ first rises through zero at 1.38 eV, but with an ε₂ of 4.2 that is too damped to count as a plasmon. With such a loss a zero counts only if its width is under a fifth of its energy, and this one's width is 0.61 eV. The lowest zero that is sharp, or has little loss, is the plasmon at 11.27 eV.", "Up to 8 eV, the mean ε₂ of the transitions between bands has a local peak of 13 at 4.2 eV. For light polarised across c, the ε₂ of the transitions between bands is already over 1 at 0.3 eV, the lowest energy that is looked at, so no onset is given. A clear window, in which it stays under 1 just above the plasmon, is looked for only where the plasmon lies under 5 eV.", "Between 0.5 and 5 eV, a small sphere of it in water absorbs with its most prominent peak at 1.25 eV, where its cross-section for each volume is 21 μm² per μm³ and ε is −2.6 + 4.7i for the polarisation that absorbs most. By 5 eV that cross-section has risen further, to 39. The sphere's plasmon needs ε₁ near −3.5 and a small ε₂.", "From 5.10 eV to 6.33 eV, ε₁ is negative for one polarisation and positive for another, and that is the widest of several such stretches. But to count as hyperbolic it has to be larger in size than ε₂ in both, and no such range is 0.05 eV wide. Within that stretch it comes nearest at 5.84 eV, where ε is 2.1 + 7.6i across c and −3.6 + 7.7i along c.", "The remaining notes are on the crystal's structure and ground state.", "The magnetic order is undecided, since the lowest states are too close to rank with confidence. DFT often gives a metal weak moments that the real one lacks, so this one's may not be real."]}, "run_times": {"this_property": ["r²SCAN+rVV10 single point with independent-particle optics (6 atoms, 512 k-points, 136 bands, k·p interpolation between the k-points, spin-polarised): 67 s on 16 vCPUs (AMD EPYC)."]}}